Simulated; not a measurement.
{"formula": "C6H6Li2O6", "space_group": "C2/m", "property": "lattice thermal conductivity", "of": {"temperature_K": 600}, "method": {"name": "the phonons' Boltzmann equation with three-phonon, four-phonon and isotope scattering, and wave-like tunnelling between branches, on forces from r²SCAN+rVV10", "program": "The DFT code, phono3py 4.13 and FourPhonon 1.3, with our own scripts for the force constants", "known_error": "In our tests near 300 K, some in PBEsol, crystals that were too anharmonic for this method or had imaginary modes came out at 0.3 to 4 times the measured value."}, "notes": ["An element's sites are numbered in the order in which the structure lists them.", "Wavevectors q are in the reciprocal axes of the conventional cell.", "The remaining notes are on the crystal's structure and ground state.", "The gap in r²SCAN+rVV10 is typically 20 to 30% too narrow, by our tests."], "caution": "Some of these results are doubtful; see the notes after them.", "structure": {"cell": {"a": 15.827, "b": 6.237, "c": 7.889, "beta": 116.31}, "sites": [["Li", "4i", 0.101, 0, 0.0493], ["Li", "4i", 0.2828, 0, 0.9333], ["H", "4i", 0.1649, 0, 0.5212], ["H", "4i", 0.4874, 0, 0.1684], ["H", "8j", 0.175, 0.3175, 0.2933], ["H", "8j", 0.2445, 0.174, 0.2476], ["C", "4i", 0.0165, 0, 0.336], ["C", "4i", 0.0832, 0, 0.6795], ["C", "4i", 0.0948, 0, 0.5143], ["C", "4i", 0.4112, 0, 0.3355], ["C", "4i", 0.4179, 0, 0.5345], ["C", "4i", 0.493, 0, 0.3106], ["O", "4i", 0.0213, 0, 0.1817], ["O", "4i", 0.1491, 0, 0.8456], ["O", "4i", 0.3287, 0, 0.2012], ["O", "4i", 0.3405, 0, 0.5454], ["O", "8j", 0.1857, 0.256, 0.1901]], "relaxed_in": "r²SCAN+rVV10", "starting_structure": "a measured one from the Crystallography Open Database"}, "values": {"conductivity_W_per_m_K": null}, "ground_state": {"method": "r²SCAN+rVV10", "program": "dft", "energy_above_hull_meV_per_atom": 170, "magnetic_order": "none"}, "notes_on_the_results": {"notes": ["The conductivity isn't settled, since at 600 K the calculated widths of its phonons are on average 46.3% of their frequencies, counting none as over 100%, and we trust this perturbation theory only up to 8%. Without four-phonon scattering, whose calculated rates are unsure once they are so high, the mean width would be 11.4%. The fitted force constants give no imaginary phonon.", "The solution itself came to 1.95 W/(m K), as a mean over directions. That and the figures below may be far off, and count as no values. In our tests, crystals that were too anharmonic mostly came out at 0.4 to 0.9 times their measured conductivities, but CuI at 4 times. The force constants were fitted to the forces in 70 randomly displaced supercells, with Born charges found by perturbation theory with r²SCAN.", "By direction, the solution came to 2.63 W/(m K) along a, 0.94 along b and 2.44 along c, and its principal values are 0.94, 2.25 and 2.66. The lowest lies along b.", "The heat capacity is 3.34 MJ/(m³ K). In displacements as large as classical thermal motion's, the cubic forces are 20% of the harmonic ones. The strongest bonds set that figure, which says little of a loosely held atom. Over all the modes, most of which carry little heat, the phonons' widths are on average 46.3% of their frequencies, and would be 11.4% without four-phonon scattering. Four-phonon collisions make 65% of the scattering of those that carry the heat.", "Half of the heat is carried by phonons below 65 cm⁻¹, and nine tenths below 203, in a spectrum that reaches 3555 and whose widest gap runs from 1665 to 3144. Half is carried by free paths of over 0.89 nm, in modes that hold 0.71% of the heat capacity. Half is carried by phonons that are faster than 2.7 km/s, and half by those that live longer than 0.30 ps. These medians follow whichever modes still carry the heat, so more scattering can raise them. Those figures are of the mean over directions. In the worst one, half of the heat is carried by modes that hold 0.25% of the heat capacity, and the carriers' velocities have a median component that way of 2.1 km/s, and their lifetimes a median of 0.43 ps. In the best, those are 0.52%, 2.1 km/s and 0.25 ps.", "By frequency, in steps of 50 cm⁻¹ from zero, the shares of the heat are 26, 42, 18, 4, 3, 2, 0 and 1%, with 5% above 400. By branch, counted from the lowest at each wavevector, the first 6 carry 19, 30, 12, 3, 2 and 4%, and the other 114 together 30%.", "These are the 8 modes with the largest shares of the heat on this mesh of 150 wavevectors, each with its number of equivalent wavevectors, its frequency, speed and lifetime, and their joint share: branch 2 at q = (0, 0, 1/5), ×2, 36 cm⁻¹, 3.6 km/s, 2.0 ps, 4.7%; branch 2 at q = (0, 1/5, 1/5), ×4, 53 cm⁻¹, 3.7 km/s, 0.92 ps, 4.5%; branch 2 at q = (1/3, 1/5, 0), ×4, 46 cm⁻¹, 3.5 km/s, 0.77 ps, 3.4%; branch 2 at q = (1/3, 0, 0), ×2, 29 cm⁻¹, 3.6 km/s, 1.5 ps, 3.1%; branch 2 at q = (1/3, 1/5, −1/5), ×4, 52 cm⁻¹, 3.2 km/s, 0.79 ps, 3.0%; branch 3 at q = (0, 1/5, 0), ×2, 53 cm⁻¹, 4.6 km/s, 0.50 ps, 2.6%; branch 2 at q = (1/3, 0, −1/5), ×2, 36 cm⁻¹, 3.8 km/s, 0.94 ps, 2.5%; branch 3 at q = (1/3, 0, 0), ×2, 55 cm⁻¹, 6.7 km/s, 0.31 ps, 2.2%. The modes nearest Γ also stand for the longer waves that the mesh misses, so their shares, and those of the lowest frequencies, depend on the mesh. The four-phonon rates are sampled at random, so the lifetime and share of a mode that is scattered mostly that way can be far off.", "It would be 23% higher without four-phonon scattering, the same with one isotope of each element, and the same by relaxation times, which treat every collision as resisting the flow. Tunnelling between modes gives 92% of it, or 1.8 W/(m K), which is left out of the shares of the heat above. In grains of 100 nm, whose walls scatter every phonon, it is 1.95 W/(m K), or 100% as much. That includes 1.8 W/(m K) of tunnelling, which was calculated again with the walls' scattering added to the modes' widths. Of the heat in those grains, tunnelling aside, half is carried below 65 cm⁻¹ and nine tenths below 206, and the lowest three branches carry 60%. With tunnelling, the conductivity within such a grain is 2.62 W/(m K) along a, 0.93 along b and 2.44 along c. Tunnelling isn't calculated again for the mean values without four-phonon scattering and with one isotope of each element, but is held at 1.8 W/(m K).", "By the fitted force constants, the lowest optical mode at Γ is 72 cm⁻¹, with 72% of its kinetic energy on O (28% on O5 and 18% on O1) and 13% on C; and the lowest mode of the waves that double the cell, at q = (0, 0, 1/2), is 45 cm⁻¹, moving the atoms mostly along b, with 69% of its kinetic energy on O (30% on O5 and 18% on O3), 15% on Li and 11% on C. A mode can be low because its atoms are heavy, so these shares needn't show which atom is held most loosely.", "At 600 K its phonons are strongly damped. Heat then also shifts their frequencies, which is left out, and can change the value by a third or more. The widths and the four-phonon share may be too high, and the conductivity too low, since the crystal has stiff bonds, with phonons up to 3555 cm⁻¹, and where such bonds swing, as in a molecular ion, this method can overstate four-phonon scattering. Hydrogen's zero-point motion is large, and its effect on the force constants is left out. In our test, r²SCAN gave LiH 1.5 times its measured conductivity, and NaH 3 times a pressed pellet's.", "A separate calculation of its harmonic spectrum, by frozen waves, found no imaginary mode at its own wavevectors."]}, "run_times": {"this_property": ["Drawing of randomly displaced supercells: 8 s on 4 vCPUs (Intel Xeon).", "r²SCAN+rVV10 single point, 74 runs: from 8 s (120 atoms, 6 k-points) to 37 s (200 atoms, 9 k-points) on 16 vCPUs, summing to 19 min.", "r²SCAN DFPT permittivity and Born charges with their ground state (40 atoms, 48 k-points, further k-points of its own for the field's response): 34 s on 16 vCPUs (AMD EPYC).", "phono3py and FourPhonon, phonon Boltzmann transport with three-phonon scattering and randomly sampled four-phonon processes, after a fit of force constants to given forces (40 atoms, 150 three-phonon q-points): 20 min on 16 vCPUs (AMD EPYC).", "Together these used 10 vCPU-hours."]}}